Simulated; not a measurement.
{"formula": "CaRhSi", "space_group": "P2_1/c", "property": "orbital make-up of the electronic states", "method": {"name": "r²SCAN, with Löwdin's projections of the states", "program": "our DFT code", "known_error": "In our tests on 61 crystals, our DFT code and VASP agreed within 0.05 eV on a centre and 1 point on a share nine times in ten, but another choice of orbitals often changes a share by 10 to 60% of itself, and typically moves a centre by 0.1 eV, or by 0.3 for an early metal's d and 0.7 for a metal's p."}, "notes": ["Our DFT code projects the states on free atoms' orbitals, made orthogonal by Löwdin's method, and our own script averages over energy, so counts and shares are approximate.", "A shell's centre is the mean energy of the middle 80% of its filled states, over all its element's atoms, and its marks are the means around their 10% and 90% points. Its count includes its share of the bonds, so a formally empty shell has one too.", "Energies are from the Fermi level, and states are counted down to −12 eV, or −17 for Si 3p. A shell may have gaps between its marks, so its centre is a mean and needn't be a level. Weight in a distant band can pull a mark far out, and the centre too.", "Densities of states are of both spins, and are converged to about 5%, except beside narrow peaks and in dips. Those at the Fermi level are averaged over about 0.1 eV, so beside a steep edge they take in its tail.", "The rest of the states lies in shells that aren't named, such as most elements' outer s, or in no orbital, as between the atoms. Most metals' empty p shells aren't projected on, so their neighbours' counts and shares take in part of that weight.", "The empty d shell of Ca is projected on for the shares, and not for the counts.", "The d shell of Ca is wide enough to take in part of the neighbours' states, so its weight at the Fermi level can be too high."], "caution": "The crystal's structure or ground state is in some doubt; see the notes after the results.", "structure": {"cell": {"a": 5.827, "b": 5.694, "c": 7.593, "beta": 114.38}, "sites": [["Ca", "4e", 0.2007, 0.1303, 0.3855], ["Rh", "4e", 0.3927, 0.6118, 0.3068], ["Si", "4e", 0.2378, 0.6269, 0.5437]], "relaxed_in": "r²SCAN", "starting_structure": "a calculated one from the Alexandria database"}, "values": {"filled_shells": {"Rh 4d": {"electrons_per_atom": 8.6, "centre_eV": -2.61, "lower_mark_eV": -4.4, "upper_mark_eV": -1.2}, "Si 3p": {"electrons_per_atom": 3.1, "centre_eV": -3.0, "lower_mark_eV": -4.8, "upper_mark_eV": -0.7}}, "states_at_the_fermi_level_per_eV_per_atom": 0.31, "mean_states_per_eV_per_atom_in_ranges_from_the_fermi_level": {"−1.5 to 0 eV": 0.54, "−0.3 to 0 eV": 0.25, "0 to 0.3 eV": 0.38, "0 to 1.5 eV": 0.39}, "shares_at_the_fermi_level_percent": {"Rh 4d": 33, "Si 3p": 30, "Ca 3d": 21, "the rest": 16}, "states_at_the_fermi_level_per_eV_per_atom_of_its_element": {"Ca 3d": 0.19, "Rh 4d": 0.31, "Si 3p": 0.27}}, "ground_state": {"method": "r²SCAN", "program": "our DFT code", "energy_above_hull_meV_per_atom": 50, "magnetic_order": "none"}, "notes_on_the_results": {"notes": ["Within 1.5 eV of the Fermi level the density of states, per eV and atom and averaged over about 0.1 eV, is highest (0.84) at the lower end of that range. Within 1.5 eV of the Fermi level it is lowest (0.24) at −0.15 eV.", "The remaining notes are on the crystal's structure and ground state.", "Another structure of this formula, one built by analogy with a form of CaCoSi, in space group P4/nmm, lies 38 meV per atom below the crystal."]}, "run_times": {"this_property": ["Our DFT code, r²SCAN single point with density of states, 2 runs (12 atoms, 210 k-points, 1,440-point k-mesh for the density of states): 75 s to 1.9 min each on 16 vCPUs (Intel Xeon).", "Of these, the runs added for the analysis of the shells (methods run: r²SCAN) used 20 vCPU-minutes.", "Of these, the runs added for the analysis of the Fermi level (methods run: r²SCAN) used 30 vCPU-minutes.", "A calculation may also rest on runs that weren't added for it."]}}